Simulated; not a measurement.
{"formula": "K4PuO5", "space_group": "P-1", "property": "magnetic ground state among collinear orders", "method": {"name": "r²SCAN+U (U = 1 eV on Pu)", "program": "dft", "known_error": "Our tests don't give its error for the magnetic order of a compound of Np or Pu, and it can choose the wrong order, or give one to a crystal that really has none."}, "notes": ["The moments are spins alone, and a site's is that within a sphere whose radius is about 0.4 of its atom's shortest bond.", "A label such as O1 counts that element's sites, in the structure's order.", "The values with spin–orbit coupling rest on a further run, with no atom moved and the spins started along c. All the others leave it out. A small change in an actinide's spin doesn't show that the coupling matters little.", "The moments on plutonium are the spins alone, without the orbital moment, which opposes the spin and is usually as large or larger. The real moments on plutonium, and their order, may be quite different, or they may vanish."], "caution": "Some of these results are doubtful; see the notes after them.", "structure": {"cell": {"a": 6.435, "b": 6.438, "c": 9.661, "alpha": 108.97, "beta": 101.53, "gamma": 101.94}, "sites": [["K", "1a", 0, 0, 0], ["K", "1f", 0.5, 0, 0.5], ["K", "2i", 0.0058, 0.3927, 0.8033], ["K", "2i", 0.0189, 0.7963, 0.5948], ["K", "2i", 0.4992, 0.7993, 0.0952], ["Pu", "2i", 0.4921, 0.4064, 0.3048], ["O", "2i", 0.2849, 0.4063, 0.1072], ["O", "2i", 0.2941, 0.1005, 0.2665], ["O", "2i", 0.3049, 0.7432, 0.806], ["O", "2i", 0.3049, 0.2896, 0.658], ["O", "2i", 0.3134, 0.5691, 0.4586]], "relaxed_in": "r²SCAN+U (U = 1 eV on Pu)", "starting_structure": "a guess, made by putting other elements into another crystal's structure, and relaxing or resizing it with learned potentials"}, "values": {"magnetic_order": "ferromagnetic", "kind_of_order_is_decided_in_this_method": false, "net_moment_μB_per_formula_unit": 2.0, "magnetisation_T": 0.13, "site_moments_μB": {"Pu": 2.09, "O1": -0.06, "O2": -0.14, "O3": -0.1, "O4": -0.13, "O5": -0.1}, "with_spin_orbit": {"sizes_of_spin_moments_μB": {"Pu": 1.9}, "net_spin_moment_μB_per_formula_unit": 1.88}, "without_it_on_the_same_k_points": {"sizes_of_spin_moments_μB": {"Pu": 2.09}, "net_spin_moment_μB_per_formula_unit": 2.0}, "list_of_orders": [{"order": "spins opposed in none of the Pu–Pu pairs at 3.54 Å, none at 6.40 Å, half at 6.44 Å and half at 6.51 Å", "energy_meV_per_magnetic_atom": 0.0}, {"order": "parallel spins", "energy_meV_per_magnetic_atom": 0}, {"order": "spins opposed in none of the Pu–Pu pairs at 3.54 Å, all at 6.40 Å, half at 6.44 Å and all at 6.51 Å", "energy_meV_per_magnetic_atom": 0.1}, {"order": "spins opposed in none of the Pu–Pu pairs at 3.54 Å, all at 6.40 Å, none at 6.44 Å and half at 6.51 Å", "energy_meV_per_magnetic_atom": 0.1}, {"order": "spins opposed in all of the Pu–Pu pairs at 3.54 Å, none at 6.40 Å, half at 6.44 Å and none at 6.51 Å", "energy_meV_per_magnetic_atom": 21}]}, "ground_state": {"method": "r²SCAN+U", "program": "dft", "energy_above_hull_meV_per_atom": 11}, "notes_on_the_results": {"notes": ["By their coarse meshes of k-points, the list's energies can be several meV off.", "The magnetic order is undecided, since the lowest states are too close to rank with confidence. One of them has opposed spins and no net moment, and the values are for another.", "This is the lowest state found from 18 collinear starts. The list's distances and energies, per Pu, are from rougher runs with fewer k-points, on the structure relaxed from parallel spins. With the full k-points, and relaxed only where that promised a gain, the best other state lies within 0.1 meV per Pu of it. The gap depends on the order: in r²SCAN+U and on the same k-points, another state, with opposed spins and no net moment, has a gap that is 0.06 eV wider. The list leaves out further states, from +0.1 up.", "The electrons with a U may settle in several states, and this is the lowest that a search found in this cell."]}}